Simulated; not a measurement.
{"formula": "ZnMoF6", "space_group": "R-3", "property": "lattice thermal conductivity", "of": {"temperature_K": 300}, "method": {"name": "the phonons' Boltzmann equation with three-phonon, four-phonon and isotope scattering but none by spins, and wave-like tunnelling between branches, on forces from r²SCAN+U", "program": "The DFT code, phono3py 4.13 and FourPhonon 1.3, with our own scripts for the force constants", "known_error": "Our test against measurement left out runs that failed such a check."}, "notes": ["The crystal is taken as perfectly ordered, and any mixing of its elements on one kind of site, as in a solid solution, would usually lower the conductivity, and greatly if their masses differ widely.", "The forces are those of the ferromagnetic state that was calculated, at 0 K. Heat that the spins carry is left out, and so is their scattering of phonons. That scattering would lower the lattice's part, above all where the spins are disordered. In our test at 300 K, MnF₂, MnO and MnTe, and NiO and Fe₂O₃ with a U, came out at 0.7 to 1.4 times their measured conductivities, but Cr₂O₃ at 3.4 times.", "Wavevectors q are in the reciprocal axes of the conventional cell.", "The remaining notes are on the crystal's structure and ground state.", "The gap in r²SCAN+U may be too narrow, but a U on Mo or W can also open a gap in a crystal that is really a metal.", "r²SCAN+U can choose the wrong magnetic order, or give one to a crystal that really has none."], "caution": "Some of these results are doubtful; see the notes after them.", "values": {"conductivity_W_per_m_K": null}, "structure": {"cell": {"a": 5.077, "c": 14.115}, "sites": [["Zn", "3a", 0, 0, 0], ["Mo", "3b", 0, 0, 0.5], ["F", "18f", 0.0075, 0.3733, 0.2498]], "relaxed_in": "r²SCAN+U (U = 2.7 eV on Mo)", "starting_structure": "a calculated one from the Materials Project"}, "ground_state": {"method": "r²SCAN+U", "program": "dft", "energy_above_hull_meV_per_atom": 0, "magnetic_order": "ferromagnetic", "kind_of_order_is_decided_in_this_method": false}, "notes_on_the_results": {"notes": ["The conductivity isn't settled, since the fitted force constants miss the cubic forces by 32.9%, where the limit is 25%. That is a failure of the fit, which in a magnet or a metal can come of the electrons changing their state as the atoms move.", "The solution itself came to 3.29 W/(m K), as a mean over directions. That and the figures below may be far off, and count as no values. The force constants were fitted to the forces in 170 randomly displaced supercells, with Born charges found by perturbation theory with PBEsol+U, on the crystal as relaxed in that, with a U of 4.38 eV on Mo.", "By direction, the solution came to 2.87 W/(m K) in the plane of a and b, and 4.13 along c.", "The heat capacity is 2.69 MJ/(m³ K). In displacements as large as classical thermal motion's, the cubic forces are 23% of the harmonic ones. The strongest bonds set that figure, which says little of a loosely held atom. Over all the modes, most of which carry little heat, the phonons' widths are on average 6.9% of their frequencies. Four-phonon collisions make 12% of the scattering of those that carry the heat.", "Half of the heat is carried by phonons below 62 cm⁻¹, and nine tenths below 195, in a spectrum that reaches 665. Half is carried by free paths of over 7.7 nm, in modes that hold 2.7% of the heat capacity. Half is carried by phonons that are faster than 2.7 km/s, and half by those that live longer than 2.8 ps. These medians follow whichever modes still carry the heat, so more scattering can raise them.", "By frequency, in steps of 50 cm⁻¹ from zero, the shares of the heat are 39, 41, 8, 3, 2, 3 and 1%, with 4% above 350. By branch, counted from the lowest at each wavevector, the first 6 carry 29, 31, 20, 2, 2 and 3%, and the other 18 together 13%.", "These are the 8 modes with the largest shares of the heat on this mesh of 1,089 wavevectors, each with its number of equivalent wavevectors, its frequency, speed and lifetime, and their joint share: branch 2 at q = (1/11, 0, 0), ×6, 17 cm⁻¹, 3.4 km/s, 34 ps, 5.1%; branch 3 at q = (1/11, 0, 0), ×6, 26 cm⁻¹, 4.4 km/s, 11 ps, 2.7%; branch 1 at q = (1/11, 0, 0), ×6, 17 cm⁻¹, 2.9 km/s, 21 ps, 2.2%; branch 3 at q = (0, 0, 1/3), ×2, 35 cm⁻¹, 4.4 km/s, 16 ps, 1.7%; branch 2 at q = (0, 1/11, 1/3), ×6, 23 cm⁻¹, 2.8 km/s, 16 ps, 1.7%; branch 3 at q = (1/11, 0, 1/3), ×6, 43 cm⁻¹, 4.0 km/s, 7.3 ps, 1.5%; branch 2 at q = (2/11, 0, 0), ×6, 34 cm⁻¹, 3.6 km/s, 10 ps, 1.3%; branch 2 at q = (1/11, 1/11, 1/3), ×6, 35 cm⁻¹, 3.4 km/s, 9.9 ps, 1.2%. The modes nearest Γ also stand for the longer waves that the mesh misses, so their shares, and those of the lowest frequencies, depend on the mesh.", "It would be 12% higher without four-phonon scattering, the same with one isotope of each element, and 1% lower by relaxation times, which treat every collision as resisting the flow. Tunnelling between modes gives 17% of it, or 0.55 W/(m K), which is left out of the shares of the heat above. Our own correction for the longest sound waves, which phono3py's mesh samples poorly, gives 7% of the conductivity. In grains of 100 nm, whose walls scatter every phonon, it is 2.91 W/(m K), or 88% as much. That includes 0.55 W/(m K) of tunnelling, which was calculated again with the walls' scattering added to the modes' widths. Of the heat in those grains, tunnelling aside, half is carried below 67 cm⁻¹ and nine tenths below 232, and the lowest three branches carry 77%. With tunnelling, the conductivity within such a grain is 2.58 W/(m K) along a, 2.58 along b and 3.57 along c. Tunnelling isn't calculated again for the mean values without four-phonon scattering and with one isotope of each element, but is held at 0.55 W/(m K).", "By the fitted force constants, the lowest optical mode at Γ is 118 cm⁻¹, with 100% of its kinetic energy on F; and the lowest mode of the waves that double the cell, at q = (0, 1/2, 1), is 56 cm⁻¹, with 39% of its kinetic energy on Mo, 31% on F and 30% on Zn. A mode can be low because its atoms are heavy, so these shares needn't show which atom is held most loosely.", "At 300 K its phonons are strongly damped. Heat then also shifts their frequencies, which is left out, and can change the value by a third or more.", "A separate calculation of its harmonic spectrum, by frozen waves, found no imaginary mode at its own wavevectors.", "The remaining notes are on the crystal's structure and ground state.", "The magnetic order is undecided, since the lowest states are too close to rank with confidence.", "The gap depends on the order: in r²SCAN+U and on the same k-points, another state, with opposed spins and no net moment, has a gap that is 0.05 eV wider."]}, "run_times": {"this_property": ["Drawing of randomly displaced supercells: 1 s on 4 vCPUs (AMD EPYC).", "r²SCAN+U single point, 158 runs (spin-polarised): from 17 s (24 atoms, 24 k-points) to 2.3 min (40 atoms, 50 k-points) on 16 vCPUs (AMD EPYC), summing to 1.7 h.", "r²SCAN+U single point, 16 runs (24 atoms, 18 k-points, spin-polarised): 32 s to 1.9 min each on 4 vCPUs (AMD EPYC), summing to 14 min.", "PBEsol+U single point, 5 runs (8 atoms, spin-polarised): from 4 s (4×4×4 k-mesh, light settings) to 10 s (7×7×7 k-mesh) on 4 vCPUs (AMD EPYC), summing to 32 s.", "PBEsol+U search for the lowest filling of the orbitals, 2 runs (8 atoms, 25 k-points, spin-polarised, light settings): 2 to 11 s each on 4 vCPUs (AMD EPYC).", "PBEsol+U relaxation (8 atoms, 98 k-points, spin-polarised, 7 steps): 13 s on 4 vCPUs (AMD EPYC).", "PBEsol+U single point with band energies, 2 runs (8 atoms, 7×7×7 k-mesh, spin-polarised): 9 s (bands at 33 k-points) and 12 s (bands at 93 k-points) on 4 vCPUs (AMD EPYC).", "PBEsol+U DFPT permittivity and Born charges with their ground state (8 atoms, 162 k-points, further k-points of its own for the field's response, spin-polarised): 18 s on 16 vCPUs (AMD EPYC).", "phono3py and FourPhonon, phonon Boltzmann transport with three-phonon scattering and randomly sampled four-phonon processes, after a fit of force constants to given forces (8 atoms, 1,089 three-phonon q-points): 3.9 min on 16 vCPUs (AMD EPYC).", "Together these used 30 vCPU-hours."]}}